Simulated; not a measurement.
{"material": "amorphous SiO₂/largely crystalline HfO₂ with an oxide layer of 75% Ti and 25% Mo", "family": "dipole layers between amorphous silica and largely crystalline hafnia", "design": {"dopant": "Ti", "codopant": "Mo", "share": 25}, "added_cations_1e14_per_cm2": {"Mo": 1.81, "Ti": 5.44}, "method": "Learned potentials made this structure. NEP89 quenched the two films, and PET-MAD relaxed them, and then, with every mass set to 25 u, melted the middle of the stack at 5000 K, held it at 3200 K for 4.5 ps, cooled it to 1400 K in 9 ps and then to 100 K, and relaxed it. r²SCAN at 500 eV (PAW, Γ point, dipole correction) then relaxed it for up to 12 steps, towards 0.12 eV/Å. Atoms tagged 0 stayed where the potentials put them, and those tagged 2 moved as one body. The undoped stacks' and crystalline oxides' values were calculated beforehand in the DFT code, with the same PAW files. A threshold shift is the vacuum step of a blank, which is the same stack with a layer of HfO₂, less this stack's.", "check_against_measurements": "This method missed its check: for six elements, differences between mean shifts were 0.32 V off, where 0.25 was allowed and predicting no change gives 0.44. That supports a large change's direction, and not its size. The other quantities are unchecked. No measured shift was compared for Mo. Measured with Ti alone, in other stacks: about +0.25 V for 1 nm of its oxide (Maeng et al., Applied Physics Letters 96, 082905, 2010).", "limits": "There is no silicon channel, gate metal or fixed charge, and the layer was put at the interface by hand. The potentials have no explicit long-range electrostatics. PET-MAD's energies favour large dipoles more than r²SCAN's do, so it probably exaggerates differences between layers. The slab's free faces can set its gap. The melt's height is fixed by an assumed volume for each oxide, which the added thickness mostly repeats.", "note": "This is one small glass. Its step scatters from glass to glass by 0.6 to 1.2 V, depending on the layer, so only the mean of many is a prediction. A state's shares are as the DFT code divides it among the atoms, and another division would give other shares.", "zero_of_the_shifts": "The blank only adds HfO₂ to HfO₂, which should shift nothing, yet its vacuum step lies 0.26 ± 0.05 V from that of the stack with no layer, for an unknown cause. So the zero of these shifts is unsure by about that much, and those from the blank were mostly more negative than the measured ones. This layer's mean shift is negative from the blank and positive from the stack with no layer, so the calculation doesn't show which way it moves a threshold.", "threshold_shift_of_all_cells_V": {"mean": -0.128, "standard_error": 0.061, "cells": 125, "mean_from_the_stack_with_no_layer": 0.131}, "r2SCAN": {"vacuum_step_hafnia_less_silica_eV": -2.186, "slab_gap_eV": 2.908, "highest_filled_state_shares": {"Si": 0.02, "O": 0.95, "Hf": 0.0, "Mo": 0.01, "Ti": 0.01}, "lowest_empty_state_shares": {"Si": 0.0, "O": 0.35, "Hf": 0.04, "Mo": 0.49, "Ti": 0.12}, "threshold_shift_V": 0.646, "largest_force_left_eV_per_angstrom": 0.088, "dopants": {"Mo": {"effective_coordination_number": 3.87, "oxygen_bond_angstrom": 1.79, "share_of_its_oxygens_on_Si": 0.0, "share_of_its_oxygens_on_Hf": 0.67}, "Ti": {"effective_coordination_number": 4.14, "oxygen_bond_angstrom": 1.836, "share_of_its_oxygens_on_Si": 0.43, "share_of_its_oxygens_on_Hf": 0.43}}, "Si_O_Si_bridges": 41, "oxygens_on_one_Si": 14, "O_O_bonds": 0}, "structure_from_the_learned_potentials": {"cell_angstrom": [10.5, 10.5, 30.0], "elements": "Si O Si O O O O Si Si Si O Si Si O O O O O Si O O O Si Si O O Si O O Si Si O Si O O O O O Si O O Si O O O O O Si Si O O O O Si Si O O O O O O Si Si O O O O Si O Si O O O Hf Hf O Hf Hf O Hf Hf O O O O O O O O O Hf Hf Hf O O O O O O O Hf Hf Hf Hf O O O O Hf O O O Hf O O Hf O O O O O Hf O O O O O Hf O O O O Hf O Hf Hf Hf Hf O O O O O Hf Mo O O Ti O O O O O O O O Ti Ti O O Mo O O O O Ti Ti O O Ti", "tags": "11111001000011011001110101010110000100111000010100101100000111001011101122211121121121111122211112121112121211111212221211212212111211111211122111111111111111111111111111", "positions_angstrom": [[6.374, 7.035, 9.657], [7.751, 4.692, 12.483], [2.429, 5.018, 11.775], [8.89, 2.493, 12.033], [7.118, 0.405, 9.841], [4.228, 0.771, 6.158], [3.615, 0.023, 8.512], [0.202, 5.148, 9.809], [8.544, 1.323, 6.273], [1.654, 8.799, 6.778], [7.317, 7.693, 6.255], [6.32, 3.353, 6.31], [8.254, 3.755, 11.243], [7.108, 3.217, 10.252], [10.498, 6.438, 8.699], [6.339, 6.038, 10.908], [9.266, 4.555, 10.249], [3.289, 8.769, 6.608], [4.272, 9.977, 7.127], [6.984, 8.407, 10.183], [3.384, 0.862, 12.167], [5.379, 5.706, 13.331], [1.027, 1.058, 5.989], [5.784, 3.093, 9.343], [3.034, 5.487, 8.174], [4.694, 2.206, 10.184], [7.544, 6.204, 6.897], [3.884, 6.251, 15.699], [8.376, 9.32, 8.138], [9.896, 2.054, 13.238], [0.875, 9.844, 17.017], [3.107, 3.1, 7.284], [0.102, 6.146, 7.119], [7.594, 2.522, 5.725], [7.888, 10.376, 5.858], [1.542, 9.384, 11.329], [9.104, 5.886, 6.59], [1.35, 9.315, 8.319], [4.013, 2.285, 11.678], [9.716, 0.012, 10.162], [0.956, 5.436, 11.219], [2.081, 4.222, 7.819], [1.308, 1.248, 7.594], [0.946, 4.78, 6.811], [2.177, 1.953, 5.211], [2.865, 3.446, 11.732], [8.712, 1.345, 7.918], [6.33, 9.784, 10.729], [7.343, 9.203, 6.858], [6.665, 4.953, 6.317], [0.155, 3.356, 13.85], [1.139, 9.95, 5.731], [4.726, 9.579, 10.659], [4.087, 5.746, 9.336], [8.544, 0.18, 9.042], [5.803, 9.532, 7.249], [6.145, 2.661, 7.788], [0.892, 7.412, 6.469], [7.179, 6.339, 8.476], [0.316, 0.939, 12.468], [1.157, 3.971, 9.145], [0.581, 0.185, 11.061], [2.012, 0.276, 8.706], [4.918, 3.121, 5.473], [3.451, 5.823, 10.807], [10.025, 1.533, 5.629], [1.605, 1.002, 10.071], [6.718, 5.926, 12.461], [5.116, 4.534, 9.172], [3.613, 2.255, 5.984], [4.848, 7.152, 9.103], [6.651, 10.004, 12.308], [2.16, 9.61, 22.94], [9.166, 7.939, 24.071], [0.426, 5.502, 22.462], [0.881, 5.506, 16.684], [9.116, 2.611, 21.851], [8.43, 0.178, 15.898], [9.175, 4.513, 22.968], [2.324, 6.964, 16.758], [5.531, 7.546, 20.24], [7.416, 6.694, 24.198], [3.699, 8.76, 20.15], [7.332, 1.06, 21.659], [5.664, 1.547, 23.645], [2.263, 0.617, 19.376], [4.678, 0.423, 17.716], [7.39, 6.592, 20.51], [1.372, 8.567, 17.842], [3.926, 8.466, 16.833], [3.907, 0.212, 23.478], [7.408, 0.211, 23.489], [5.663, 7.948, 24.064], [0.569, 8.669, 20.514], [3.924, 3.552, 21.44], [6.804, 0.159, 14.776], [1.675, 3.298, 19.353], [3.918, 9.134, 24.781], [9.196, 1.354, 14.544], [9.166, 1.543, 23.661], [0.22, 0.069, 19.898], [2.008, 2.088, 17.798], [4.238, 0.156, 19.75], [3.926, 5.506, 22.461], [3.951, 6.252, 20.61], [2.165, 1.547, 23.643], [0.406, 6.049, 20.456], [2.155, 7.04, 22.264], [8.08, 5.028, 17.707], [3.93, 1.021, 21.593], [2.584, 5.618, 13.269], [7.511, 1.055, 17.598], [2.158, 2.664, 21.876], [5.676, 4.52, 22.958], [3.743, 2.85, 17.449], [0.405, 0.209, 23.488], [5.656, 7.039, 22.258], [3.916, 6.692, 24.201], [6.451, 4.109, 18.232], [0.412, 9.129, 24.789], [9.351, 4.059, 18.85], [7.515, 0.5, 19.569], [7.405, 9.132, 24.789], [1.448, 7.837, 15.134], [2.175, 4.517, 22.959], [0.416, 6.688, 24.208], [7.414, 3.626, 21.395], [7.431, 5.504, 22.46], [0.381, 3.549, 21.574], [4.239, 0.59, 14.76], [5.446, 6.985, 18.315], [5.665, 9.612, 22.929], [5.669, 2.469, 17.592], [8.852, 9.443, 19.62], [0.621, 4.841, 18.683], [9.249, 7.498, 20.127], [5.683, 2.613, 21.836], [2.162, 7.942, 24.069], [2.263, 6.25, 18.648], [9.861, 6.166, 14.655], [0.641, 1.016, 21.645], [9.169, 7.036, 22.263], [9.16, 9.606, 22.943], [2.197, 7.447, 20.224], [10.199, 7.874, 14.512], [9.23, 1.503, 20.073], [10.338, 8.188, 12.88], [10.445, 4.25, 15.468], [5.212, 2.546, 12.763], [6.005, 2.633, 15.621], [0.128, 0.505, 17.899], [8.441, 8.811, 14.763], [5.519, 8.19, 14.828], [3.655, 8.294, 13.036], [0.756, 3.042, 16.644], [8.809, 4.135, 16.096], [3.91, 10.176, 16.268], [6.892, 8.879, 13.748], [6.987, 6.272, 16.248], [2.152, 0.231, 16.47], [5.893, 7.579, 16.632], [6.933, 8.898, 17.024], [5.717, 1.738, 19.727], [6.072, 9.529, 19.922], [7.35, 7.333, 12.931], [5.654, 1.583, 14.262], [3.312, 9.58, 11.82], [9.225, 6.638, 18.381], [10.248, 9.544, 15.915], [3.952, 6.652, 13.903]]}, "structure_after_r2SCAN": {"cell_angstrom": [10.5, 10.5, 30.0], "elements": "Si O Si O O O O Si Si Si O Si Si O O O O O Si O O O Si Si O O Si O O Si Si O Si O O O O O Si O O Si O O O O O Si Si O O O O Si Si O O O O O O Si Si O O O O Si O Si O O O Hf Hf O Hf Hf O Hf Hf O O O O O O O O O Hf Hf Hf O O O O O O O Hf Hf Hf Hf O O O O Hf O O O Hf O O Hf O O O O O Hf O O O O O Hf O O O O Hf O Hf Hf Hf Hf O O O O O Hf Mo O O Ti O O O O O O O O Ti Ti O O Mo O O O O Ti Ti O O Ti", "tags": "11111001000011011001110101010110000100111000010100101100000111001011101122211121121121111122211112121112121211111212221211212212111211111211122111111111111111111111111111", "positions_angstrom": [[6.369, 7.054, 9.638], [7.772, 4.745, 12.482], [2.461, 5.067, 11.783], [8.933, 2.579, 12.12], [7.101, 0.428, 9.8], [4.228, 0.771, 6.158], [3.615, 0.023, 8.512], [0.222, 5.164, 9.816], [8.544, 1.323, 6.273], [1.654, 8.799, 6.778], [7.317, 7.693, 6.255], [6.32, 3.353, 6.31], [8.277, 3.786, 11.262], [7.134, 3.225, 10.274], [10.498, 6.438, 8.699], [6.339, 6.083, 10.909], [9.292, 4.567, 10.264], [3.289, 8.769, 6.608], [4.272, 9.977, 7.127], [6.973, 8.431, 10.154], [3.422, 0.915, 12.177], [5.433, 5.788, 13.343], [1.027, 1.058, 5.989], [5.813, 3.108, 9.346], [3.034, 5.487, 8.174], [4.717, 2.229, 10.195], [7.544, 6.204, 6.897], [3.922, 6.449, 15.721], [8.376, 9.32, 8.138], [9.939, 2.122, 13.316], [0.866, 10.076, 17.063], [3.107, 3.1, 7.284], [0.102, 6.146, 7.119], [7.594, 2.522, 5.725], [7.888, 10.376, 5.858], [1.538, 9.445, 11.343], [9.104, 5.886, 6.59], [1.35, 9.315, 8.319], [4.045, 2.339, 11.686], [9.704, 0.06, 10.192], [0.981, 5.464, 11.226], [2.081, 4.222, 7.819], [1.308, 1.248, 7.594], [0.946, 4.78, 6.811], [2.177, 1.953, 5.211], [2.891, 3.492, 11.756], [8.712, 1.345, 7.918], [6.318, 9.808, 10.682], [7.343, 9.203, 6.858], [6.665, 4.953, 6.317], [0.2, 3.402, 14.014], [1.139, 9.95, 5.731], [4.716, 9.611, 10.638], [4.096, 5.755, 9.324], [8.544, 0.18, 9.042], [5.803, 9.532, 7.249], [6.145, 2.661, 7.788], [0.892, 7.412, 6.469], [7.179, 6.339, 8.476], [0.352, 1.027, 12.494], [1.169, 3.981, 9.156], [0.581, 0.252, 11.078], [2.012, 0.276, 8.706], [4.918, 3.121, 5.473], [3.474, 5.856, 10.802], [10.025, 1.533, 5.629], [1.608, 1.032, 10.064], [6.759, 5.991, 12.448], [5.137, 4.549, 9.182], [3.613, 2.255, 5.984], [4.848, 7.165, 9.08], [6.676, 10.046, 12.247], [2.185, 9.901, 22.949], [9.191, 8.23, 24.079], [0.452, 5.793, 22.47], [0.886, 5.844, 16.659], [9.147, 2.898, 21.86], [8.359, 0.258, 15.936], [9.201, 4.803, 22.976], [2.376, 7.224, 16.744], [5.558, 7.789, 20.225], [7.442, 6.984, 24.207], [3.728, 8.998, 20.175], [7.354, 1.337, 21.676], [5.689, 1.837, 23.653], [2.292, 0.816, 19.408], [4.649, 0.658, 17.776], [7.411, 6.825, 20.511], [1.497, 8.833, 17.855], [3.966, 8.745, 16.66], [3.932, 0.502, 23.486], [7.433, 0.501, 23.497], [5.689, 8.238, 24.072], [0.611, 8.928, 20.505], [3.962, 3.843, 21.465], [6.814, 0.266, 14.704], [1.814, 3.469, 19.502], [3.944, 9.424, 24.789], [9.229, 1.399, 14.601], [9.192, 1.833, 23.669], [0.232, 0.328, 19.946], [2.092, 2.289, 17.887], [4.274, 0.386, 19.803], [3.952, 5.796, 22.469], [3.977, 6.504, 20.607], [2.191, 1.837, 23.651], [0.451, 6.322, 20.438], [2.18, 7.331, 22.272], [8.132, 5.318, 17.776], [3.961, 1.304, 21.603], [2.631, 5.678, 13.277], [7.492, 1.236, 17.623], [2.181, 2.965, 21.854], [5.702, 4.81, 22.966], [3.788, 3.068, 17.436], [0.431, 0.499, 23.496], [5.682, 7.33, 22.266], [3.941, 6.982, 24.21], [6.524, 4.325, 18.256], [0.437, 9.419, 24.797], [9.442, 4.465, 18.955], [7.543, 0.753, 19.614], [7.431, 9.422, 24.798], [1.473, 8.085, 15.127], [2.201, 4.807, 22.968], [0.442, 6.979, 24.216], [7.438, 3.906, 21.415], [7.457, 5.794, 22.469], [0.401, 3.843, 21.607], [4.256, 0.804, 14.779], [5.407, 7.29, 18.281], [5.691, 9.902, 22.937], [5.726, 2.692, 17.615], [8.875, 9.712, 19.7], [0.786, 4.978, 18.619], [9.287, 7.75, 20.123], [5.71, 2.898, 21.853], [2.188, 8.233, 24.078], [2.32, 6.458, 18.626], [9.939, 6.3, 14.599], [0.655, 1.309, 21.659], [9.194, 7.326, 22.271], [9.185, 9.897, 22.952], [2.216, 7.681, 20.209], [10.226, 8.036, 14.532], [9.244, 1.794, 20.079], [10.354, 8.4, 12.914], [10.483, 4.514, 15.502], [5.253, 2.635, 12.755], [6.09, 2.78, 15.641], [0.134, 0.732, 17.954], [8.471, 8.917, 14.758], [5.604, 8.226, 14.72], [3.667, 8.357, 13.031], [0.83, 3.483, 16.978], [8.891, 4.374, 16.179], [3.852, 10.483, 16.299], [6.958, 8.94, 13.672], [7.008, 6.463, 16.287], [2.08, 0.525, 16.455], [5.889, 7.772, 16.57], [6.913, 9.136, 16.909], [5.749, 1.99, 19.743], [6.105, 9.767, 19.951], [7.442, 7.389, 12.886], [5.718, 1.739, 14.278], [3.314, 9.64, 11.807], [9.104, 7.048, 18.332], [10.198, 9.65, 16.043], [4.0, 6.739, 13.891]]}, "run_times": ["melt and quench of 2 cells with the learned potential PET-MAD, 64 runs (170 atoms): 2,052 to 5,872 s each on 4 vCPUs (AMD EPYC, Intel Xeon).", "r²SCAN relaxation, 127 runs (170 atoms): 117 to 719 s each on 16 vCPUs (AMD EPYC, Intel Xeon).", "HSE06 single point, 4 runs (170 atoms): 478 to 1,026 s each on 16 vCPUs (AMD EPYC, Intel Xeon)."]}